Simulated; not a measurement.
{"formula": "Sc2Te", "space_group": "Pnma", "property": "band gap", "method": {"name": "HSE06, without phonons or spin–orbit coupling", "program": "dft", "known_error": "In our tests HSE06 closed several narrow gaps, of up to 0.3 eV, and an optical one of 0.75 eV. A zero can also be false where the real crystal has a lower symmetry."}, "notes": ["The calculation keeps the crystal's symmetry, so it could miss a gap that needs orbitals or charges to order, or atoms to pair."], "values": {"band_gap_eV": 0.0, "band_gap_with_spin_orbit_eV": null}, "structure": {"cell": {"a": 20.206, "b": 3.945, "c": 10.707}, "sites": [["Sc", "4c", 0.0091, 0.25, 0.1058], ["Sc", "4c", 0.1072, 0.25, 0.8401], ["Sc", "4c", 0.1642, 0.25, 0.5334], ["Sc", "4c", 0.2716, 0.25, 0.2535], ["Sc", "4c", 0.3633, 0.25, 0.5685], ["Sc", "4c", 0.4683, 0.25, 0.8795], ["Te", "4c", 0.1254, 0.25, 0.2764], ["Te", "4c", 0.2351, 0.25, 0.9685], ["Te", "4c", 0.4248, 0.25, 0.1435]], "relaxed_in": "r²SCAN", "starting_structure": "a calculated one from the Materials Project"}, "ground_state": {"method": "r²SCAN", "program": "dft", "energy_above_hull_meV_per_atom": 0, "band_gap_eV": 0.0, "band_gap_with_spin_orbit_eV": 0.0, "magnetic_order": "none"}, "notes_on_the_results": {"notes": ["HSE06 with spin–orbit coupling wasn't run, since so plain a metal would have no gap with it either."]}, "run_times": {"this_property": ["HSE06 single point with band energies (36 atoms, 10 k-points, bands at 6 k-points): 11 min on 32 vCPUs (AMD EPYC)."]}}